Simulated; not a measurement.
{"formula": "Ag5Au3", "space_group": "Cmmm", "property": "Mössbauer parameters", "of": {"nucleus": "197Au"}, "method": {"name": "r²SCAN", "program": "dft", "known_error": "Those of linear gold(I) were 11 to 38% too small, and those of square-planar gold(III) up to 1.9 mm/s off, most of all where the measured one is near zero."}, "notes": ["Spin–orbit coupling is left out, which can move the gradients at and beside Au. In our tests it moved some heavy elements' by next to nothing, and Bi's in Bi₂Se₃ by over half."], "caution": "Some of these results are doubtful; see the notes after them.", "values": {"sites": {"Au1": {"isomer_shift_mm_per_s": null, "quadrupole_splitting_mm_per_s": 0.47, "Vzz_1e21_V_per_m2": 4.28, "asymmetry": 0.45, "Vzz_axis": "along b"}, "Au2": {"isomer_shift_mm_per_s": null, "quadrupole_splitting_mm_per_s": 0.32, "Vzz_1e21_V_per_m2": 3.0, "asymmetry": 0.02, "Vzz_axis": "along b"}}}, "structure": {"cell": {"a": 8.179, "b": 8.259, "c": 4.112}, "sites": [["Ag", "2a", 0, 0, 0], ["Ag", "4e", 0.25, 0.25, 0], ["Ag", "4j", 0, 0.249, 0.5], ["Au", "2b", 0.5, 0, 0], ["Au", "4h", 0.2498, 0, 0.5]], "relaxed_in": "r²SCAN", "starting_structure": "a calculated one from the Alexandria database"}, "ground_state": {"method": "r²SCAN", "program": "dft", "energy_above_hull_meV_per_atom": 3, "magnetic_order": "none"}, "notes_on_the_results": {"notes": ["The parameters are for atoms at rest. Velocities are for the γ ray of 77.3 keV. The splitting has the sign of eQVzz, for the ground level's tabulated quadrupole moment Q of +547 mb (Stone, IAEA, INDC(NDS)-0833, 2021). A site's number counts its element's sites in the structure's order.", "At Au1 the isomer shift comes out as +0.77 mm/s.", "At Au1, a coarser mesh of k-points changes the quadrupole splitting by 0.03 mm/s.", "At Au2 the isomer shift comes out as +1.02 mm/s.", "At Au2, a coarser mesh of k-points changes the quadrupole splitting by 0.03 mm/s.", "By Löwdin's projections in the DFT code, Au1's d orbitals hold 9.80 electrons, and dxy + dx²−y² − (dxz + dyz)/2 − dz² is −0.01, with z along the axis of Vzz; Au2's d orbitals hold 9.80 electrons, and dxy + dx²−y² − (dxz + dyz)/2 − dz² is −0.01, with z along the axis of Vzz. These counts move charge from anions to cations, so they compare only between sites with like neighbours, and to about 0.03 electron. A positive imbalance makes Vzz more positive, but uneven p orbitals, which aren't counted, often outweigh it.", "The isomer shift is against a source in Pt, from the density at the nucleus by a straight line that is fitted to the measured shifts of 12 sites. It misses those by nearly a fifth of their range, so the shift isn't given as a value."]}, "run_times": {"this_property": ["r²SCAN single point with electric field gradients (8 atoms, 2,744 k-points): 2.8 min on 4 vCPUs (Intel Xeon).", "r²SCAN single point with electric field gradients on a coarser k-mesh as a check (8 atoms, 1,280 k-points): 70 s on 4 vCPUs (Intel Xeon).", "r²SCAN single point (8 atoms, 700 k-points): 40 s on 4 vCPUs (AMD EPYC).", "Together these used 19 vCPU-minutes."]}}